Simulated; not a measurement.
{"series": "Wet etching of Si(OH)–O at a bridgehead of the cage Si(OSiH₂O)₃SiH, with 3 further water molecules", "what_changes": "the etchant", "about": "These values are gathered from the members' own records, and the series may have further members that aren't given here. A pair of members is compared in the methods that have both. The methods disagree on it if two put it in opposite orders, each by more than any stated margin, and it's otherwise too close to tell if one is within that margin. Signs are counted likewise. A percentage is null where the mean size is within the margin. Agreement between methods doesn't show that they're right.", "quantities": [{"quantity": "the free-energy barrier at 25 °C, in kJ/mol, as the largest rise from the separate reactants, their complex or an intermediate", "methods_and_checks": ["Each cluster is a free molecule, whose name gives the bond that breaks after a dash, or as atoms 1 and 2 of its SMILES, and one step's rate isn't a film's etch rate. The functionals' values are def2-TZVPD single points by PySCF 2.15.1, in SMD water unless another continuum is named, on B3LYP-D4's structures, which a learned potential proposed, and with B3LYP-D4's vibrations. Any CCSD(T) is Psi4 1.11's DLPNO, with MP2's correction to the basis limit and ωB97M-V's solvation. The separate reactants are the cluster alone, and the etchant with its waters, each at 1 mol/L but for water, which is pure. Every method's barrier is along the path whose top is the lowest found by ωB97M-V, though it may start from a minimum beside that path, and every method's highest free energy is on that same path, which needn't be the lowest by the other methods. These calculations missed their check against measurements. ωB97M-V's barriers are 13 kJ/mol (17%) off on average for molecules in water, and order 49 of 53 clearly different pairs rightly, but its differences are about as far off as the measured ones are large. Against films' etch rates it's 27 kJ/mol (30%) off for Si, Ge and their compounds, and 44 (54%) too low for metals' oxides. It orders only 24 of 35 clear pairs of films rightly, and wrongly makes nitride faster than silica in dilute HF, and Ge slower than Si in H₂O₂.", {"for": ["OH⁻", "H₃O⁺ (hydrolysis)", "water, helped by H₃PO₄"], "about": "Water's own path also runs in such a bath, so a barrier above water's doesn't mean that this etchant slows the step."}, {"for": ["H₃O⁺ (hydrolysis)"], "about": "H₃O⁺ has to stay beside the bond, and one of its own few waters attacks, so its barrier is probably higher than in a bath. "}, {"for": ["HF with H₃O⁺"], "about": "The etchant's parts start together, and the cost of bringing them together from a dilute bath is left out."}], "members": [{"member": "water", "note": "Associative.", "ωB97M-V": 93.5, "PBE0-D3(BJ)": 89.3, "r²SCAN-D4": 79.3, "LC-ωPBE-D3(BJ)": 90.1, "ωB97M-V in C-PCM": 104.6}, {"member": "OH⁻", "note": "Associative.", "ωB97M-V": 63.3, "PBE0-D3(BJ)": 64.8, "r²SCAN-D4": 58.0, "LC-ωPBE-D3(BJ)": 63.2, "ωB97M-V in C-PCM": 57.5}, {"member": "H₃O⁺ (hydrolysis)", "note": "Associative.", "PBE0-D3(BJ)": 91.4, "r²SCAN-D4": 88.0, "LC-ωPBE-D3(BJ)": 88.9, "ωB97M-V in C-PCM": 95.7}, {"member": "HF", "note": "Associative.", "ωB97M-V": 57.1, "PBE0-D3(BJ)": 61.9, "r²SCAN-D4": 54.3, "LC-ωPBE-D3(BJ)": 58.8, "ωB97M-V in C-PCM": 67.0}, {"member": "F⁻", "note": "Associative.", "ωB97M-V": 55.8, "PBE0-D3(BJ)": 59.4, "r²SCAN-D4": 47.4, "LC-ωPBE-D3(BJ)": 67.6, "ωB97M-V in C-PCM": 49.1}, {"member": "HF₂⁻", "note": "Associative.", "ωB97M-V": 51.0, "PBE0-D3(BJ)": 57.8, "r²SCAN-D4": 45.7, "LC-ωPBE-D3(BJ)": 62.2, "ωB97M-V in C-PCM": 47.3}, {"member": "HF with H₃O⁺", "note": "Associative. Its zero leaves out the coming together of HF and H₃O⁺ from a dilute bath, whose free energy is +21 kJ/mol by ωB97M-V at 1 mol/L, from three waters round each.", "ωB97M-V": 69.9, "PBE0-D3(BJ)": 74.3, "r²SCAN-D4": 69.0, "LC-ωPBE-D3(BJ)": 73.8, "ωB97M-V in C-PCM": 81.8}, {"member": "H₃PO₄", "note": "Associative.", "ωB97M-V": 72.6, "PBE0-D3(BJ)": 70.2, "r²SCAN-D4": 65.6, "LC-ωPBE-D3(BJ)": 66.5, "ωB97M-V in C-PCM": 78.5}, {"member": "water, helped by H₃PO₄", "note": "Associative.", "ωB97M-V": 88.2, "PBE0-D3(BJ)": 83.6, "r²SCAN-D4": 75.1, "LC-ωPBE-D3(BJ)": 83.2}]}, {"quantity": "the path's highest free energy above the separate reactants at 25 °C, in kJ/mol", "methods_and_checks": ["Each cluster is a free molecule, whose name gives the bond that breaks after a dash, or as atoms 1 and 2 of its SMILES, and one step's rate isn't a film's etch rate. The functionals' values are def2-TZVPD single points by PySCF 2.15.1, in SMD water unless another continuum is named, on B3LYP-D4's structures, which a learned potential proposed, and with B3LYP-D4's vibrations. Any CCSD(T) is Psi4 1.11's DLPNO, with MP2's correction to the basis limit and ωB97M-V's solvation. The separate reactants are the cluster alone, and the etchant with its waters, each at 1 mol/L but for water, which is pure. Every method's barrier is along the path whose top is the lowest found by ωB97M-V, though it may start from a minimum beside that path, and every method's highest free energy is on that same path, which needn't be the lowest by the other methods. These calculations missed their check against measurements. ωB97M-V's barriers are 13 kJ/mol (17%) off on average for molecules in water, and order 49 of 53 clearly different pairs rightly, but its differences are about as far off as the measured ones are large. Against films' etch rates it's 27 kJ/mol (30%) off for Si, Ge and their compounds, and 44 (54%) too low for metals' oxides. It orders only 24 of 35 clear pairs of films rightly, and wrongly makes nitride faster than silica in dilute HF, and Ge slower than Si in H₂O₂.", {"for": ["OH⁻", "H₃O⁺ (hydrolysis)", "water, helped by H₃PO₄"], "about": "Water's own path also runs in such a bath, so a barrier above water's doesn't mean that this etchant slows the step."}, {"for": ["H₃O⁺ (hydrolysis)"], "about": "H₃O⁺ has to stay beside the bond, and one of its own few waters attacks, so its barrier is probably higher than in a bath. "}, {"for": ["HF with H₃O⁺"], "about": "The etchant's parts start together, and the cost of bringing them together from a dilute bath is left out."}], "members": [{"member": "water", "ωB97M-V": 93.5, "PBE0-D3(BJ)": 89.3, "r²SCAN-D4": 79.3, "LC-ωPBE-D3(BJ)": 90.1, "ωB97M-V in C-PCM": 104.6}, {"member": "OH⁻", "ωB97M-V": 45.6, "PBE0-D3(BJ)": 49.1, "r²SCAN-D4": 38.5, "LC-ωPBE-D3(BJ)": 51.4, "ωB97M-V in C-PCM": 39.1}, {"member": "H₃O⁺ (hydrolysis)", "PBE0-D3(BJ)": 91.4, "r²SCAN-D4": 88.0, "LC-ωPBE-D3(BJ)": 88.9, "ωB97M-V in C-PCM": 95.7}, {"member": "HF", "ωB97M-V": 57.1, "PBE0-D3(BJ)": 61.9, "r²SCAN-D4": 54.3, "LC-ωPBE-D3(BJ)": 58.8, "ωB97M-V in C-PCM": 67.0}, {"member": "F⁻", "ωB97M-V": 55.8, "PBE0-D3(BJ)": 59.4, "r²SCAN-D4": 47.4, "LC-ωPBE-D3(BJ)": 67.6, "ωB97M-V in C-PCM": 49.1}, {"member": "HF₂⁻", "ωB97M-V": 51.0, "PBE0-D3(BJ)": 57.8, "r²SCAN-D4": 45.7, "LC-ωPBE-D3(BJ)": 62.2, "ωB97M-V in C-PCM": 47.3}, {"member": "HF with H₃O⁺", "ωB97M-V": 69.9, "PBE0-D3(BJ)": 74.3, "r²SCAN-D4": 69.0, "LC-ωPBE-D3(BJ)": 73.8, "ωB97M-V in C-PCM": 81.8}, {"member": "H₃PO₄", "ωB97M-V": 72.6, "PBE0-D3(BJ)": 70.2, "r²SCAN-D4": 65.6, "LC-ωPBE-D3(BJ)": 66.5, "ωB97M-V in C-PCM": 78.5}, {"member": "water, helped by H₃PO₄", "ωB97M-V": 88.2, "PBE0-D3(BJ)": 83.6, "r²SCAN-D4": 75.1, "LC-ωPBE-D3(BJ)": 83.2}]}, {"quantity": "the free energy of the whole reaction with the neutral reagent, between separate molecules with no explicit water at 25 °C, in kJ/mol", "methods_and_checks": ["Each cluster is a free molecule, whose name gives the bond that breaks after a dash, or as atoms 1 and 2 of its SMILES, and one step's rate isn't a film's etch rate. The functionals' values are def2-TZVPD single points by PySCF 2.15.1, in SMD water unless another continuum is named, on B3LYP-D4's structures, which a learned potential proposed, and with B3LYP-D4's vibrations. Any CCSD(T) is Psi4 1.11's DLPNO, with MP2's correction to the basis limit and ωB97M-V's solvation. The separate reactants are the cluster alone, and the etchant with its waters, each at 1 mol/L but for water, which is pure.", "Against eight measured equilibria, ωB97M-V's net reactions are 28 kJ/mol (109%) too favourable for the four in which HF replaces a borate's OH, and 6 (47%) off on average for the rest.", {"for": ["HF"], "about": "Against the NBS tables (Wagman et al., J. Phys. Chem. Ref. Data 11, Suppl. 2, 1982), ωB97M-V in SMD hydrates a lone HF 14 kJ/mol (43%) too weakly, and a water 4 kJ/mol (16%) too strongly, which by itself makes the side with HF too high."}], "members": [{"member": "water", "ωB97M-V": 17.4, "PBE0-D3(BJ)": 15.2, "r²SCAN-D4": 13.5, "LC-ωPBE-D3(BJ)": 19.3, "CCSD(T)": 20.2, "ωB97M-V in C-PCM": 17.1}, {"member": "HF", "ωB97M-V": -12.5, "PBE0-D3(BJ)": -13.6, "r²SCAN-D4": -19.0, "LC-ωPBE-D3(BJ)": -9.3, "CCSD(T)": -11.2, "ωB97M-V in C-PCM": -10.5}, {"member": "H₃PO₄", "ωB97M-V": 17.3, "PBE0-D3(BJ)": 12.4, "r²SCAN-D4": 13.5, "LC-ωPBE-D3(BJ)": 14.3, "ωB97M-V in C-PCM": 21.1}], "agreement": {"margin": 4.0, "all methods": {"on_each_member's_sign": {"agree": 3, "disagree": 0}, "on_each_pair's_order": {"agree": 2, "disagree": 0, "too_close_to_tell": 1}}, "PBE0-D3(BJ) against ωB97M-V": {"on_each_member's_sign": {"agree": 3, "disagree": 0}, "on_each_pair's_order": {"agree": 2, "disagree": 0, "too_close_to_tell": 1}, "mean_difference": -2.73, "mean_absolute_difference_as_percent_of_the_mean_size": 17.4, "mean_absolute_difference_in_changes_between_members_as_percent_of_their_mean_size": 12.7}, "r²SCAN-D4 against ωB97M-V": {"on_each_member's_sign": {"agree": 3, "disagree": 0}, "on_each_pair's_order": {"agree": 2, "disagree": 0, "too_close_to_tell": 1}, "mean_difference": -4.73, "mean_absolute_difference_as_percent_of_the_mean_size": 30.1, "mean_absolute_difference_in_changes_between_members_as_percent_of_their_mean_size": 9.0}, "LC-ωPBE-D3(BJ) against ωB97M-V": {"on_each_member's_sign": {"agree": 3, "disagree": 0}, "on_each_pair's_order": {"agree": 2, "disagree": 0, "too_close_to_tell": 1}, "mean_difference": 0.7, "mean_absolute_difference_as_percent_of_the_mean_size": 17.2, "mean_absolute_difference_in_changes_between_members_as_percent_of_their_mean_size": 20.7}, "ωB97M-V in C-PCM against ωB97M-V": {"on_each_member's_sign": {"agree": 3, "disagree": 0}, "on_each_pair's_order": {"agree": 2, "disagree": 0, "too_close_to_tell": 1}, "mean_difference": 1.83, "mean_absolute_difference_as_percent_of_the_mean_size": 12.9, "mean_absolute_difference_in_changes_between_members_as_percent_of_their_mean_size": 13.7}, "CCSD(T) against ωB97M-V": {"on_each_member's_sign": {"agree": 2, "disagree": 0}, "on_each_pair's_order": {"agree": 1, "disagree": 0}, "mean_difference": 2.05, "mean_absolute_difference_as_percent_of_the_mean_size": 13.7, "mean_absolute_difference_in_changes_between_members_as_percent_of_their_mean_size": 5.0}}}]}